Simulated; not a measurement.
{"formula": "Ni2HfGa", "space_group": "Fm-3m", "property": "relaxed structure and ground state", "method": {"name": "r²SCAN0", "program": "dft", "in_general": "The crystal is relaxed with density functional theory in a plane-wave PAW code, using r²SCAN0, a hybrid of r²SCAN with a quarter of exact exchange, with spin. DFT starts from a learned potential's guess (PET-MAD or PET-OMat) where that lies near the starting structure, and from the starting structure too where the guess goes far. A few collinear magnetic orders are tried wherever a moment survives, and the relaxation keeps the starting symmetry unless such an order lowers it. All this is at 0 K, for perfectly ordered crystals, without zero-point energy, spin–orbit coupling, a Hubbard U or long-range dispersion forces. Here r²SCAN relaxes each crystal first and searches its magnetic orders. r²SCAN0 then relaxes it again on a coarser k-mesh, and its energy is corrected to the usual mesh by the change that r²SCAN shows between the two. In HSE06, where we tested it, that leaves an error of about 2 meV per atom in an insulator, and up to 20 in a metal. Where both functionals give a crystal no moments and a gap of over 0.15 eV, and r²SCAN shows that the coarser mesh displaces its structure, that is corrected in the same way.", "caveats": ["Elemental Ni's magnetic order and energy are in doubt, since its d orbitals have several states. In our tests in HSE06, a ferromagnet of lower symmetry lay 0.05 eV per atom below the cubic one that was compared."]}, "notes": ["r²SCAN0 began from r²SCAN's result, and ran on a coarser k-mesh. Its energy is corrected to the usual mesh by the change that r²SCAN shows between the two, which in a metal leaves it uncertain by 5 to 20 meV per atom.", "Elemental Ni's magnetic order and energy are in doubt, since its d orbitals have several states. In our tests in HSE06, a ferromagnet of lower symmetry lay 0.05 eV per atom below the cubic one that was compared."], "structure": {"cell": {"a": 6.003}, "sites": [["Ni", "8c", 0.25, 0.25, 0.25], ["Hf", "4a", 0, 0, 0], ["Ga", "4b", 0.5, 0.5, 0.5]], "relaxed_in": "r²SCAN0", "starting_structure": "a measured one from the Crystallography Open Database", "before_relaxation": {"space_group": "Fm-3m", "cell": {"a": 6.045}, "sites": [["Ni", "8c", 0.25, 0.25, 0.25], ["Hf", "4a", 0, 0, 0], ["Ga", "4b", 0.5, 0.5, 0.5]]}}, "values": {"volume_Å3_per_atom": 13.52, "density_g_per_cm3": 11.22, "formation_energy_eV_per_atom": -0.505, "band_gap_eV": 0.0, "magnetic_order": "ferromagnetic", "net_spin_moment_μB_per_formula_unit": 0.21, "largest_atomic_spin_moment_μB": 0.1}, "measured": ["Measured at an unlisted temperature: a = 6.045 Å (Materials Letters 1, 90, 1983; COD 1523077). The relaxed volume is 2.1% smaller."], "notes_on_the_results": {"notes": ["Relaxed Ni₂HfGa: space group Fm-3m, 4 atoms in the primitive cell, 13.52 Å³ per atom, 11.22 g/cm³", "Neighbours: Ni has 4 Hf at 2.60 Å, 4 Ga at 2.60 Å and 6 Ni at 3.00 Å. Hf has 8 Ni at 2.60 Å and 6 Ga at 3.00 Å. Ga has 8 Ni at 2.60 Å and 6 Hf at 3.00 Å.", "Formation energy: −0.505 eV per atom, from fcc Ni (space group Fm-3m, antiferromagnetic in the lowest state that our search found in r²SCAN0, unlike the real metal), hcp Hf (space group P6_3/mmc) and α-Ga (space group Cmce).", "Magnetism: ferromagnetic, with a net moment of 0.21 μB per formula unit (μ₀M = 0.046 T). The moments within atomic spheres, whose radii are about 0.4 of each atom's shortest bond and so grow with it, are Ni 0.10 μB. r²SCAN gives smaller moments or none. These came from a start with parallel high spins in r²SCAN0, which ended 5 meV per atom below its run from r²SCAN's state, before any atom moved. Opposed spins of that size weren't tried, so they may lie lower.", "r²SCAN had relaxed the crystal to 13.66 Å³ per atom.", "Band gap (r²SCAN0): none, so it is a metal."]}, "run_times": {"this_calculation": ["r²SCAN single point, 21 runs: from 4 s (4 atoms, 8×8×8 k-mesh, light settings) to 27 s (8 atoms, 256 k-points, spin-polarised, light settings) on 4 vCPUs, summing to 4.0 min.", "r²SCAN relaxation, 2 runs (4 atoms, 4 steps): 7 s (9×9×9 k-mesh) and 13 s (16×16×16 k-mesh) on 4 vCPUs (AMD EPYC).", "r²SCAN0 single point, 3 runs (4 atoms, 432 k-points): from 24 s to 1.8 min (spin-polarised) on 16 vCPUs, summing to 3.5 min.", "r²SCAN0 relaxation, 2 runs (4 atoms, 432 k-points, 4 steps): 2.4 min and 3.8 min (spin-polarised) on 16 vCPUs.", "Together these used 2.9 vCPU-hours."]}}